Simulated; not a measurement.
{"formula": "Ca3Rh7B2", "space_group": "R-3m", "property": "electric field gradients and quadrupole couplings", "method": {"name": "r²SCAN", "program": "dft", "known_error": "In our tests on 74 crystals, 83 quadrupole couplings of various elements lay typically 10% from the measured ones, and within 25% four times in five, though small ones can be far off."}, "notes": ["The gradients are for atoms at rest. Vzz is the tensor's principal value of largest size. A coupling is the size of eQVzz/h, for the isotope's tabulated quadrupole moment Q (Stone, IAEA, INDC(NDS)-0833, 2021). A site's number counts its element's sites in the structure's order."], "values": {"sites": {"Ca1": {"Vzz_1e21_V_per_m2": 2.97, "asymmetry": 0.0, "isotope": "43Ca", "quadrupole_coupling_size_MHz": 2.93, "highest_NQR_line_MHz": 0.629}, "Ca2": {"Vzz_1e21_V_per_m2": 0.35, "asymmetry": 0.0, "isotope": "43Ca", "quadrupole_coupling_size_MHz": 0.35, "highest_NQR_line_MHz": 0.075}, "Rh1": {"Vzz_1e21_V_per_m2": -4.27, "asymmetry": 0.0}, "Rh2": {"Vzz_1e21_V_per_m2": -7.87, "asymmetry": 0.16}, "B": {"Vzz_1e21_V_per_m2": -0.67, "asymmetry": 0.0, "Vzz_axis": "along c", "isotope": "11B", "quadrupole_coupling_size_MHz": 0.658, "highest_NQR_line_MHz": 0.329}}}, "structure": {"cell": {"a": 5.394, "c": 22.228}, "sites": [["Ca", "3a", 0, 0, 0], ["Ca", "6c", 0, 0, 0.1421], ["Rh", "3b", 0, 0, 0.5], ["Rh", "18h", 0.1648, 0.8352, 0.4002], ["B", "6c", 0, 0, 0.333]], "relaxed_in": "r²SCAN", "starting_structure": "a calculated one from the Alexandria database"}, "ground_state": {"method": "r²SCAN", "program": "dft", "energy_above_hull_meV_per_atom": 36, "magnetic_order": "none"}, "notes_on_the_results": {"notes": ["By Löwdin's projections, B's p orbital along the axis of Vzz holds 0.89 electrons, and the two across it 0.77 each on average. These counts move charge from anions to cations, so they compare only between sites with like neighbours, and to about 0.03 electron. In our tests an imbalance of under 0.2 electron followed the gradient poorly.", "At Ca1, Ca2, Rh1 and Rh2, a coarser mesh of k-points may change the gradient by up to a quarter, or by 0.04 × 10²¹ V/m² where it is small."]}, "run_times": {"this_property": ["r²SCAN single point with electric field gradients (12 atoms, 1,323 k-points): 11 s on 16 vCPUs (AMD EPYC).", "r²SCAN single point with electric field gradients (12 atoms, 500 k-points): 19 s on 4 vCPUs (AMD EPYC).", "r²SCAN single point (12 atoms, 500 k-points): 24 s on 4 vCPUs (AMD EPYC).", "Together these used 5.8 vCPU-minutes."]}}